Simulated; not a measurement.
{"formula": "RhSb3", "space_group": "Im-3", "property": "relaxed structure and ground state", "method": {"name": "AM05", "program": "VASP 6.6.1", "in_general": "The crystal is relaxed with density functional theory in VASP, a plane-wave PAW code, using AM05, a GGA functional, with spin. DFT starts from a learned potential's guess (PET-MAD or PET-OMat) where that lies near the starting structure, and from the starting structure too where the guess goes far. A few collinear magnetic orders are tried wherever a moment survives, and the relaxation keeps the starting symmetry unless such an order lowers it. All this is at 0 K, for perfectly ordered crystals, without zero-point energy, spin–orbit coupling, a Hubbard U or long-range dispersion forces. VASP gives the energies, forces and stresses, and our own optimiser moves the atoms and the cell, with the stress corrected for the finite cutoff."}, "structure": {"cell": {"a": 9.241}, "sites": [["Rh", "8c", 0.25, 0.25, 0.25], ["Sb", "24g", 0, 0.1551, 0.3399]], "relaxed_in": "AM05", "starting_structure": "a measured one from the Crystallography Open Database", "before_relaxation": {"space_group": "Im-3", "cell": {"a": 9.232}, "sites": [["Rh", "8c", 0.25, 0.25, 0.25], ["Sb", "24g", 0, 0.1517, 0.342]]}}, "values": {"volume_Å3_per_atom": 24.66, "density_g_per_cm3": 7.88, "formation_energy_eV_per_atom": -0.405, "band_gap_eV": 0.0, "magnetic_order": "none"}, "measured": ["Measured at an unlisted temperature: a = 9.232 Å (Acta Chemica Scandinavica A 28, 99, 1974; COD 9015265). The relaxed volume is 0.3% larger. In the measured cell, the relaxed fractional coordinates put every atom within 0.04 Å of its measured place."], "notes_on_the_results": {"notes": ["Relaxed RhSb₃: space group Im-3, 16 atoms in the primitive cell, 24.66 Å³ per atom, 7.88 g/cm³", "Neighbours: Rh has 6 Sb at 2.61 Å [octahedron, angles 85 to 95°]. Sb has 2 Rh at 2.61 Å and 2 Sb at 2.87 and 2.96 Å.", "Formation energy: −0.405 eV per atom, from fcc Rh (space group Fm-3m) and rhombohedral Sb (space group R-3m).", "Magnetism: no moments survive from a start with parallel spins.", "Band gap (AM05): none, or under 0.05 eV, as the valence and conduction bands touch or nearly do. The density of states at the Fermi level, averaged over about 0.1 eV, is under 0.02 per eV per atom."]}, "run_times": {"this_calculation": ["VASP, AM05 single point, 2 runs (16 atoms): 72 s (3×3×3 k-mesh, spin-polarised, light settings) and 2.7 min (5×5×5 k-mesh) on 32 vCPUs.", "The learned potential PET-OMat, finite-difference Hessian to precondition DFT's relaxation (16 atoms): 13 s on 4 vCPUs (AMD EPYC).", "VASP, AM05 relaxation (16 atoms, 4×4×4 k-mesh, 3 steps): 4.0 min on 32 vCPUs (AMD EPYC).", "VASP, AM05 single point with band energies (16 atoms, 5×5×5 k-mesh, bands at 85 k-points): 12 min on 32 vCPUs (AMD EPYC).", "Together these used 11 vCPU-hours."]}}